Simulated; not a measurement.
{"formula": "Rb2PtCl6", "space_group": "Fm-3m", "property": "point defect", "of": {"defect": "Ba on Rb's site"}, "method": {"name": "r²SCAN+rVV10 supercell at one k-point, searched from several starting structures in PBEsol, corrected for its size, and set against HSE06's band edges", "program": "VASP 6.6.1, with our DFT code for the band edges and the permittivity, and pydefect 0.10.1 for the correction"}, "notes": ["Charges from +1 to −1 were calculated, in a supercell of 54 atoms whose images lie 12.0 Å apart. There, at one mean-value k-point, away from Γ, VASP relaxed ten defect structures with PBEsol, and then, with r²SCAN+rVV10, the best at each charge that the defect held. A relaxation stops, often at its first step in the second functional, once it is predicted to gain under 4 meV more in the first or 8 meV in the second, and that gain is counted. One that runs out of steps may have up to 50 meV left. The size correction (after Kumagai and Oba) uses a static permittivity of 5.4.", "Only the nearest neighbours are listed, so longer bonds may be left out. In such a compound of Pt, HSE06's gap may be too wide as well as too narrow, and the levels' depths err with it. The edges' error also passes into the formation energies of charged states, and of those with a shallow or localised carrier.", "The remaining notes are on the crystal's structure and ground state.", "In our tests on compounds of Rh, Ir, Pd, Pt or Au with oxygen or a halogen, the gap in r²SCAN+rVV10 was typically 30 to 50% narrower than HSE06's, which may itself be too wide.", "With spin–orbit coupling a gap in r²SCAN+rVV10 is usually too narrow, so it needn't be nearer the real one than the gap without."], "caution": "Some of these results are doubtful; see the notes after them.", "structure": {"cell": {"a": 9.824}, "sites": [["Rb", "8c", 0.25, 0.25, 0.25], ["Pt", "4a", 0, 0, 0], ["Cl", "24e", 0.2374, 0, 0]], "relaxed_in": "r²SCAN+rVV10", "starting_structure": "a measured one from the Crystallography Open Database"}, "values": {"host_band_gap_eV": 3.15, "stable_charges": [1, 0], "further_charges_may_be_stable": true, "transition_levels": [{"charges": "+1/0", "above_valence_band_eV": 2.12, "below_conduction_band_eV": 1.04, "kind": "electron localised at the defect"}], "formation_energy_with_fermi_level_at_valence_band_top_eV": {"+1": -1.76, "0": 0.36}, "formation_energy_with_fermi_level_in_mid_gap_eV": -0.18, "growth_for_these_energies": {"favours_the_defect": "most", "chemical_potentials_from_elements_at_0_K_eV": {"Ba": -6.69, "Rb": -3.4}, "in_equilibrium_with": ["Cl₂ gas at 1000 K and 1 bar", "elemental Pt", "solid BaCl₂ from the Materials Project"]}, "unpaired_electrons": {"+1": 0, "0": 1}, "capture_of_a_carrier": {"charge_before": 0, "captures": "hole", "zero_phonon_line_eV": 2.12, "relaxation_energy_eV": 0.91, "mean_phonon_energy_meV": 25, "huang_rhys_factor": 35.7, "classical_barrier_to_nonradiative_capture_eV": 0.4, "emission_peak_if_radiative_eV": 1.21, "emission_width_at_300_K_eV": 0.53}}, "ground_state": {"method": "r²SCAN+rVV10", "program": "our DFT code", "energy_above_hull_meV_per_atom": 0, "magnetic_order": "none"}, "notes_on_the_results": {"notes": ["Aligned by the mean electrostatic potential, HSE06's valence-band top lies 0.74 eV below r²SCAN+rVV10's, and its conduction-band bottom 0.41 eV above r²SCAN+rVV10's, whose gap is 2.01 eV with the supercell's settings. These values leave out spin–orbit coupling, which narrows the ground state's gap by 0.14 eV. Unless it is said below, a deep level stays put while those edges move, so its depth changes by that edge's shift.", "At the level (+1/0) the electron is localised on a single Pt (one with 6 Cl neighbours). Its energy is taken from the orbital that it fills, in the distorted cell with that orbital empty, since r²SCAN would spread it out, and moves with the conduction-band bottom from r²SCAN to HSE06. It isn't known whether the defect can turn negative, since no starting structure put a second electron into the first one's distortion.", "At a charge of +1, it has 12 Cl at 3.38 Å, where Rb had 12 Cl at 3.48 Å. At a charge of 0 the defect has the localised electron. 50% of its orbital is on one Pt, with 36% in all on two Cl nearby. The Pt's 6 bonds to Cl, of 2.33 Å, lengthen by between 0.00 and 0.26 Å.", "At a charge of 0 the defect can capture a hole from the valence-band top, which frees 2.12 eV. The atoms then move, by 4.0 amu^½ Å in mass-weighted distance, and give 0.91 eV to phonons, so the emission peaks at 1.21 eV. Of that relaxation, 0.21 eV is the correction for the cell's size, mostly for the ions' polarisation beyond it. The motion and its forces are only those within the cell. By the forces that set off that motion, the phonons' mean energy is 25 meV, and so the Huang–Rhys factor is 36. That makes the band 0.36 eV wide at half its height in the cold, and 0.53 eV at 300 K. The two states' parabolas cross 0.40 eV up, which is the classical barrier to capture without light. Any error in HSE06's gap passes into these energies. Stiff modes rule the phonons' mean energy, so the Huang–Rhys factor is a lower bound. The hole is taken from its band's edge, though by this method it first traps itself in this crystal, by perhaps 0.18 eV, which would lower the zero-phonon line by as much. In our tests in GaN, this method's emission peaks were 0.15 to 0.9 eV too low.", "At a charge of −1 the extra electrons spread widely from each of the search's usual starting structures that settled in PBEsol, whose conduction band lies too low. So four distorted starting structures were relaxed again at a k-point where that band lies 0.11 eV higher. None gave a settled structure with those electrons localised in the gap. A DX centre isn't ruled out.", "By this method an electron also traps itself in the perfect crystal, by 0.26 eV, so no more than the rest of its depth binds it to the defect.", "Cl₂ is taken as no richer than at 1000 K and 1 bar, and all else is at 0 K. With the Fermi level less than 1.76 eV above the valence-band top its energy is below zero, so it would form until it had pushed the Fermi level back."], "on_the_method": {"known_error": "Twenty donors' levels were 0.15 eV from measured ones on average, but the seven deeper than 0.1 eV were 0.4 off and the worst 1.4; formation energies were 0.5 eV off for Schottky and Frenkel pairs, nearly all in halides, and a like calculation of neutral oxygen vacancies was 0.8 eV off."}}, "run_times": {"this_property": ["Our DFT code, r²SCAN single point, 2 runs (9 atoms): 5 s (4×4×4 k-mesh) and 9 s (6×6×6 k-mesh) on 4 vCPUs (AMD EPYC).", "Our DFT code, r²SCAN single point with band energies, 2 runs (9 atoms, 4×4×4 k-mesh): 6 s (bands at 3 k-points) and 9 s (bands at 20 k-points) on 4 vCPUs (AMD EPYC).", "Our DFT code, HSE06 single point (9 atoms, 4×4×4 k-mesh): 18 s on 16 vCPUs (AMD EPYC).", "Our DFT code, r²SCAN single point with band energies (9 atoms, 5×5×5 k-mesh, bands at 4 k-points): 9 s on 4 vCPUs (AMD EPYC).", "Our DFT code, r²SCAN DFPT Γ-point phonons, permittivity and Born charges with their ground state (9 atoms, 4×4×4 k-mesh, further k-points of its own for the field's response): 18 s on 16 vCPUs (AMD EPYC).", "pydefect, finite-size charge corrections, 13 runs: 2 to 3 s each on 4 vCPUs, summing to 28 s.", "Its runs, timed or not, include those on the perfect crystal, and any on an element, but not those behind its hull of competing phases."]}}